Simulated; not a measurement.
{"formula": "Cs2In2Cl5", "space_group": "Imma", "property": "relaxed structure and formation energy", "method": {"name": "r²SCAN+rVV10", "program": "dft"}, "notes": ["The hull is built from a list of measured and predicted phases of these elements, in the same method. Most of those were relaxed by a learned potential and then loosely by DFT, which in a few left the potential's cell as it was.", "The states at the Fermi level are averaged over about 0.1 eV.", "A label such as In1 counts that element's sites, in the structure's order.", "The formation energy is relative to bcc Cs, fcc In and Cl₂ molecules."], "structure": {"cell": {"a": 7.479, "b": 22.562, "c": 7.338}, "sites": [["Cs", "8h", 0, 0.1193, 0.4831], ["In", "4a", 0, 0, 0], ["In", "4e", 0, 0.25, 0.966], ["Cl", "4c", 0.25, 0.25, 0.25], ["Cl", "8g", 0.25, 0.0004, 0.25], ["Cl", "8h", 0, 0.1215, 0.9946]], "relaxed_in": "r²SCAN+rVV10", "before_relaxation": {"source": "a calculated one from the Alexandria database", "space_group": "Ima2", "cell": {"a": 23.45, "b": 7.69, "c": 7.644}, "sites": [["Cs", "8c", 0.1096, 0.0036, 0], ["In", "4a", 0, 0, 0.4984], ["In", "4b", 0.25, 0.0218, 0.483], ["Cl", "4b", 0.25, 0.1308, 0.1189], ["Cl", "8c", 0.0008, 0.2499, 0.2482], ["Cl", "8c", 0.1192, 0.5062, 0.999]]}}, "values": {"formation_energy_eV_per_atom": -1.686, "energy_above_hull_meV_per_atom": 90, "cohesive_energy_eV_per_atom": 3.18, "band_gap_eV": 0.0, "states_at_fermi_level_per_eV_per_atom": 0.1, "unenhanced_sommerfeld_coefficient_mJ_per_K2_per_mol_of_atoms": 0.23, "density_g_per_cm3": 3.61, "volume_Å3_per_atom": 34.39, "magnetic_order": "none", "dimensions_of_bonding": 3, "is_polar": false, "nearest_neighbours_Å": {"In–Cl": 2.62, "Cs–Cl": 3.58}, "neighbours": {"Cs": "10 Cl at 3.58 to 3.89 Å", "In1": "6 Cl (4 at 2.62 and 2 at 2.74 Å) [InCl₆ octahedron]", "In2": "4 Cl (2 at 2.80 and 2 at 2.91 Å) [InCl₄, all to one side, with angles of 84, 87 and 172°]", "Cl1": "2 In at 2.80 Å (180° apart) and 4 Cs at 3.89 Å", "Cl2": "2 In at 2.62 Å (180° apart) and 4 Cs (2 at 3.69 and 2 at 3.82 Å)", "Cl3": "2 In at 2.74 and 2.91 Å (177° apart) and 4 Cs (1 at 3.58, 2 at 3.74 and 1 at 3.75 Å)"}, "lowest_mixture_of_other_formulas": [{"formula": "Cs3In2Cl9", "space_group": "R-3c", "share_of_atoms": 0.518, "formation_energy_eV_per_atom": -1.942, "structure_is_from": "the Materials Project"}, {"formula": "Cs3InCl6", "space_group": "Pbcm", "share_of_atoms": 0.37, "formation_energy_eV_per_atom": -2.076, "structure_is_by_analogy": true}, {"formula": "In", "share_of_atoms": 0.111}], "energy_above_that_mixture_meV_per_atom": 90}, "notes_on_the_results": {"notes": ["DFT reaches this structure both by itself and after a learned potential has taken the relaxation's first steps. No distortion of lower symmetry was looked for, except any that an order of spins or orbitals brings, so the crystal may be unstable against one.", "The crystal's relaxation began in space group Ima2 with 18 atoms in the primitive cell, and ended within 0.03 Å of the higher symmetry of space group Imma.", "Through its 6 Cl, In1 shares corners with 6 In (In–Cl–In 177 to 180°). Through its 4 Cl, In2 shares corners with 4 In (In–Cl–In 177 to 180°). That count leaves out Cs.", "Another structure of this formula, one from Alexandria in space group Ima2, is level with the crystal, and has nearly the same volume.", "No moments survive from a start with parallel spins.", "Its electrons could fill whole bands, but these overlap the next by at least 0.70 eV."], "on_the_method": {"known_error": "On compounds with a large volume per atom in our tests, it missed measured formation enthalpies by 0.06 eV per atom and volumes by 1.7% on average. Its competing phases and elements may have used any of our builds. Put on one zero, their energies agreed within 0.13 meV per atom in nine of ten, but about one magnetic run in fifty ended in another state."}}, "run_times": {"relaxation_and_ground_state": ["The learned potential PET-MAD, first guess at the structure, which DFT may not use (18 atoms): 13 s on 4 vCPUs (AMD EPYC).", "r²SCAN+rVV10 single point, 3 runs (18 atoms): from 28 s (32 k-points, light settings) to 50 s (15 k-points, spin-polarised) on 4 vCPUs (Intel Xeon), summing to 2.1 min.", "r²SCAN+rVV10 single point (18 atoms, 32 k-points, spin-polarised, light settings): 17 s on 16 vCPUs (Intel Xeon).", "r²SCAN+rVV10 relaxation, 4 runs (18 atoms): from 12 s (15 k-points, 8 steps) to 44 s (32 k-points, 9 steps) on 16 vCPUs, summing to 2.1 min.", "r²SCAN+rVV10 single point with band energies (18 atoms, 72 k-points, bands at 93 k-points): 45 s on 16 vCPUs (Intel Xeon).", "Together these used 60 vCPU-minutes."]}}